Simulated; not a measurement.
{"formula": "SrCa2O3", "space_group": "P-3m1", "property": "doping limits", "method": {"name": "r²SCAN supercells of the charged native defects, at one k-point, corrected for their size, and set against HSE06's band edges", "program": "VASP 6.6.1, with our DFT code for the band edges and the permittivity, and pydefect 0.10.1 for the correction", "known_error": "Where two crystals' limits differed by 0.75 eV or more, the one with the lower value had reached the higher measured carrier density in 26 of 26 p-type pairs, mostly against three oxides, and 36 of 47 n-type ones, and in wide gaps the limits can be too hopeful by 0.7 eV or more."}, "notes": ["The limits are from vacancies of Sr, Ca and O; interstitial Sr, Ca and O; the antisites O on Sr, O on Ca, Sr on O and Ca on O. Net charges are in brackets, with any spin. With its electrons paired, each is taken at its usual charges, or, if it has none, at growing charges of both signs, up to one that is too great for it, and beyond 4 only as far as its ions' full charges lead. Unpaired electrons are tried where one of those states has a level for them. A listed state needn't be the defect's stable one anywhere in the gap, and at a high charge may include carriers that the host traps beside it. The supercell has 54 atoms, and its images lie 10.4 Å apart. There, at one mean-value k-point, away from Γ, VASP relaxed 72 defect structures with PBEsol, and then, with r²SCAN, each defect's best at each charge that it held. A relaxation stops, often at its first step in the second functional, once it is predicted to gain under 4 meV more in the first or 8 meV in the second, and that gain is counted. One that runs out of steps may have up to 50 meV left. The size correction (after Kumagai and Oba) uses a static permittivity of 15.2 to 15.3 by axis.", "A limit is the Fermi level at which the first of these native defects costs nothing, and says nothing of whether a dopant dissolves or is shallow.", "The remaining notes are on the crystal's structure and ground state.", "The gap in r²SCAN is typically 20 to 30% too narrow, by our tests."], "caution": "Some of these results are doubtful; see the notes after them.", "structure": {"cell": {"a": 3.474, "c": 8.536}, "sites": [["Sr", "1a", 0, 0, 0], ["Ca", "2d", "1/3", "2/3", 0.3401], ["O", "1b", 0, 0, 0.5], ["O", "2d", "1/3", "2/3", 0.8198]], "relaxed_in": "r²SCAN", "starting_structure": "a calculated one from the Open Quantum Materials Database"}, "values": {"host_band_gap_eV": 5.0, "p_type_limit_above_valence_band_eV": 0.06, "n_type_limit_below_conduction_band_eV": 0.04, "growth_for_these_limits": "the best for each doping", "are_only_lower_bounds": true}, "ground_state": {"method": "r²SCAN", "program": "our DFT code", "energy_above_hull_meV_per_atom": 25, "magnetic_order": "none"}, "notes_on_the_results": {"notes": ["Aligned by the mean electrostatic potential, HSE06's valence-band top lies 0.73 eV below r²SCAN's, and its conduction-band bottom 0.35 eV above r²SCAN's, whose gap is 3.92 eV with the supercell's settings. The chemical potentials are bounded by the crystal's competing phases, calculated in our DFT code with r²SCAN at 0 K, and by O₂ at 1000 K and 1 bar, with free energies from CODATA and the NIST-JANAF tables. Any lower form of its own formula is ignored. These energies put the crystal 25 meV per atom above its competing phases of other formulas, which is within the functional's error, so it is taken as level with them, which narrows the chemical potentials' range or fixes them.", "p-type limit: 0.06 eV, counted from the valence-band top into the gap. With the Fermi level there, the O vacancy (2+) costs nothing. This is with chemical potentials, counted from the elements at 0 K, of −4.85 eV for Sr, −5.34 eV for Ca and −1.10 eV for O, in equilibrium with O₂ gas at 1000 K and 1 bar, solid CaO from the Materials Project and solid SrO from the Materials Project.", "In that growth, with the Fermi level at the valence-band top, the formation energies, in the order in which the donors would pin it, are −0.12 eV for the O vacancy (2+), 4.39 eV for Ca on O (4+), 4.50 eV for Sr on O (4+), 2.96 eV for interstitial Ca (2+), 3.54 eV for interstitial Sr (2+), 5.93 eV for Ca on O (3+, spin 1/2), 2.15 eV for the O vacancy (+, spin 1/2), 6.83 eV for Sr on O (3+, spin 1/2), 8.76 eV for Ca on O (2+), 4.72 eV for O on Ca (+, spin 1/2), 9.95 eV for Sr on O (2+) and 14.17 eV for Sr on O (+, spin 1/2). Around the O vacancy (2+), its 6 nearest Ca (at first 2.43 Å away) move about 0.2 Å outwards.", "n-type limit: 0.04 eV, counted from the conduction-band bottom into the gap. With the Fermi level there, the Sr vacancy (2−) costs nothing. This is with chemical potentials, counted from the elements at 0 K, of 0.00 eV for Sr, −0.49 eV for Ca and −5.95 eV for O, in equilibrium with elemental Sr, solid CaO from the Materials Project and solid SrO from the Materials Project.", "In that growth, with the Fermi level at the conduction-band bottom, the formation energies, in the order in which the acceptors would pin it, are −0.09 eV for the Sr vacancy (2−), 0.66 eV for the Ca vacancy (2−), 4.26 eV for O on Sr (4−), 5.41 eV for O on Ca (4−), 3.25 eV for interstitial O (2−), 5.06 eV for O on Sr (3−, spin 1/2), 6.22 eV for O on Ca (3−, spin 1/2), 10.64 eV for Ca on O (4−), 6.09 eV for O on Sr (2−), 7.00 eV for O on Ca (2−), 10.53 eV for Ca on O (3−, spin 1/2), 9.05 eV for Sr on O (2−), 4.55 eV for the Ca vacancy (−, spin 1/2), 9.54 eV for Ca on O (2−), 5.42 eV for interstitial O (−, spin 1/2), 9.03 eV for Ca on O (−, spin 1/2), 9.41 eV for Sr on O (−, spin 1/2), 9.73 eV for O on Sr (−, spin 1/2) and 10.53 eV for O on Ca (−, spin 1/2). Where a defect costs more at a greater charge, by these energies it never takes that charge with the Fermi level in the gap. Around the Sr vacancy (2−), its 6 nearest O (at first 2.53 Å away) move about 0.15 Å outwards.", "HSE06 often falls short in a gap this wide. DD-RSH-CAM, a hybrid whose exact exchange follows the crystal's screening in r²SCAN, puts the band edges 6.7 eV apart, by our DFT code and without spin–orbit coupling. In oxides that is often 0.5 eV or more too wide. With its edges in place of HSE06's, the same defects would give a p-type limit of 1.13 eV and an n-type limit of 0.63 eV. In our tests on four oxides and nitrides, published n-type limits lay within about 0.2 eV of DD-RSH-CAM's, and three p-type ones between the two hybrids'.", "O on Sr (2+), O on Sr (+) and O on Ca (2+) are left out, since each doesn't hold that charge here, and takes electrons from the valence band or from distant atoms. Sr on O (4−) and Sr on O (3−) are left out, since each doesn't hold that charge here, and gives electrons to the conduction band or to distant atoms. Whether a defect holds a charge was tested only in PBEsol or r²SCAN, so a state that is left out might be held with the Fermi level between r²SCAN's band edge and HSE06's. Both limits lie beyond r²SCAN's own band edges, so such a state could pin the Fermi level sooner. A hole or an electron in a wide orbital that is made of a band's own states is taken to move with that band's edge from r²SCAN to HSE06. The formation energies above include that change, which is 1.40 eV for Ca on O (2−), 1.05 eV for Ca on O (−, spin 1/2) and 0.70 eV for Ca on O (3−, spin 1/2).", "A self-trapped hole in the perfect crystal, which isn't counted here, costs nothing with the Fermi level perhaps 0.26 eV above the valence-band top, so by this method it pins the Fermi level there first."]}, "run_times": {"this_property": ["Our DFT code, r²SCAN single point (6 atoms, 144 k-points): 4 s on 4 vCPUs (AMD EPYC).", "Our DFT code, HSE06 single point with band energies (6 atoms, 81 k-points, bands at 1 k-point): 15 s on 16 vCPUs (AMD EPYC).", "Our DFT code, r²SCAN single point with band energies (6 atoms, 243 k-points, bands at 4 k-points): 5 s on 4 vCPUs (AMD EPYC).", "Our DFT code, r²SCAN DFPT Γ-point phonons, permittivity and Born charges with their ground state (6 atoms, 144 k-points, further k-points of its own for the field's response): 31 s on 4 vCPUs (AMD EPYC).", "pydefect, finite-size charge corrections, 103 runs: 1 to 3 s each on 4 vCPUs, summing to 3.5 min.", "Our DFT code, r²SCAN DFPT permittivity and Born charges with their ground state (6 atoms, 144 k-points, further k-points of its own for the field's response): 25 s on 4 vCPUs (AMD EPYC 7R13).", "Our DFT code, RPA@r²SCAN dielectric matrix at one q-point with its ground state (6 atoms, 9 k-points, 801 empty bands, 150 eV screening cutoff): 5 s on 4 vCPUs (AMD EPYC).", "Our DFT code, DD-RSH-CAM single point (6 atoms, 81 k-points): 14 s on 16 vCPUs (Intel Xeon).", "Our DFT code, DD-RSH-CAM's screened stand-in single point with band energies (6 atoms, 81 k-points, bands at 1 k-point): 14 s on 16 vCPUs (AMD EPYC).", "Its runs, timed or not, include those on the perfect crystal, and any on an element, but not those behind its hull of competing phases."]}}